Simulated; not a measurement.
{"title": "Selective deposition: a molecule's loss from a full layer of PhPO₃H₂ [phenylphosphonic acid] on amorphous Al₂O₃ with 7.2 OH per nm², by heat", "notation": "A star marks what is bound to the surface. Where an atom or a bond is called the face's, it may be the layer's.", "scope": "Only a few sorts of loss were searched, and “the by-product” is whatever leaves the layer. The molecule's going back as it came isn't among them. A step that takes a proton of the face's was tried only for a molecule with one nearby. No other isomer of what leaves was searched.", "series": [{"series": "Selective deposition: a molecule's loss from a layer of PhPO₃H₂ [phenylphosphonic acid] on each surface, by heat", "what_changes": "the surface"}, {"series": "Selective deposition: a molecule's loss from a layer of each inhibitor on amorphous Al₂O₃ with 7.2 OH per nm², by heat", "what_changes": "the inhibitor"}], "method": {"slab": "The slab was cut from a glass that the learned potential PET-MAD-S 1.6 quenched from the melt, and that r²SCAN+rVV10 relaxed to zero stress. Its lower part is held, and carries three split water molecules. That potential placed the water, and annealed the slab, and r²SCAN+rVV10 then chose among several forms. It carries a layer of PC₆H₆O₃ from PhPO₃H₂, held by O–Al bonds, in place of some of the face's OH (PhPO₃H₂ + OH* → PC₆H₆O₃* + H₂O), with 4 in the cell, or 3.6 per nm². Learned potentials proposed that packing, and it's full by our own criterion. For each sort of loss up to three molecules were tried, from the half that the potential finds better held (or the nearest pairs, for a disulfide), and the easiest is given. A weaker one may go sooner, and the last ones later. For this record DFT relaxed all but the 52 held atoms of the slab's 167 (Al₃₆P₄C₂₄H₃₄O₆₉), in a periodic cell of 10.36 by 10.70 Å at 90° (1.11 nm²) that is 32.5 Å high.", "dft": "Plane-wave PAW DFT, with a cutoff of 540 eV (around which the plane waves fade out), the Γ point alone, Gaussian smearing of 0.01 eV and a dipole correction. Each gas is one molecule in a box, at the same cutoff. Structures were converged on r²SCAN+rVV10's own forces, to 0.03 eV/Å unless a doubt says otherwise, by our optimiser, in which a learned potential only chooses the next point. Each energy is then a single point with a search for lower electronic states, magnetic ones included. The values in HSE06-D3(BJ), optB88-vdW, rev-vdW-DF2 and ωB97M-V are such single points on r²SCAN+rVV10's structures, and not those methods' own minima or saddles.", "search_for_reactions": "The sorts of reaction were chosen by rule, from the molecule's groups and the face's sites. Each was searched with the potential PET-MAD (PET-MAD-S 1.6, learned from r²SCAN without spin), with D3(BJ) added, from many conformers at a few sites of each kind, by climbing from half-made bonds and by driving them. DFT followed the likeliest paths of the likeliest sorts, going by their tops and by how firmly their products are held. A product is its own path's, and a lower one may lie at another site. A saddle has a negative curvature in DFT, and was followed down on both sides. No barrier was searched for between the layer and a path's own start. A lower path, or another reaction altogether, may exist.", "warnings": "The optimiser's points go through the program's interface for dynamics, which can warn of a trajectory's energy whenever the search jumps to an unrelated structure. A real change of electronic state at a given structure shows against its single point, and is then listed as a doubt.", "states": "All of these are r²SCAN+rVV10's, unless a key names another method. An atom's number is its place in the cell, and a bonded neighbour is any atom within about 1.3 times the sum of the covalent radii, which at a saddle can be a mere contact. Energies count from the surface before the step, with any arriving gas far away. An imaginary wavenumber is from DFT's curvature along a direction that the optimiser's model gave, so its size is a lower limit. A slab's gap and edges are those of the whole thin slab at its k-points, surface states and underside included, so they aren't the material's own. Where a molecule has no bound empty level, its LUMO is a state of its box. The dipole is the whole cell's, and is positive where its positive end is on top. Lists of vibrations hold the other atoms still, and so can give a smaller imaginary one. Positions are those of the molecule and the atoms that hold it, with the vacuum along +z."}, "known_errors": ["This method's transition states missed our check against measurements: r²SCAN+rVV10 put 18 of 19, mostly of small molecules on silicon and metals, lower against the gas than experiments do, and was off by 0.38 eV on average (76% of their mean size, or 3.7 decades in a rate at 250 °C), and rev-vdW-DF2 by 0.30 eV (59%). A second check judged r²SCAN+rVV10's mean errors by pass marks that we fixed beforehand. Its measurements are mostly of small molecules, and its desorptions mostly of weakly bound ones, near 200 K. The 55 free-energy barriers to desorption from metals were 22% off, mostly too high, which passes, but is no better than guessing one value for all (rev-vdW-DF2 was 30% off, mostly too low, and misses). Without Au and Ag r²SCAN+rVV10's error is 32%, which would miss. The 31 on bare oxides and graphite were 18% off, which passes (rev-vdW-DF2 was 29% off, and misses). The 20 prefactors of desorption were 1.5 decades off, mostly too high, which only just passes, but is no better than guessing one value for all. The 16 free-energy barriers to a first reaction on metals were 26% off, mostly too low, which misses (rev-vdW-DF2 was 26% off, mostly too low, and misses). The 14 free-energy barriers to a layer's decomposition on metals were 51% off, mostly too high, which misses, and is no better than guessing one value for all (rev-vdW-DF2 was 50% off, and misses). The worst was four times too high, in a perfect layer that left its fragments no free site, and 3 more layers gave no value. The 10 chances that a precursor reacts at a collision were 4.2 decades off, too high in 8, which misses, and is no better than guessing one value for all (rev-vdW-DF2 was 4.0 decades off, too high in 8, and misses). About half of those references are our estimates from the dose that saturates a face, whereas the calculation is for its best site. The 12 chances that H₂ or CH₄ reacts at a collision with a metal were 1.6 decades off, too high in 12, which passes (rev-vdW-DF2 was 1.0 decades off, too high in 10, and passes). The 43 full layers' densities were 27% off, which misses. On metals the outcome was right for 42 of 43 molecules that react on heating, and 18 of 27 that leave whole, which misses. Another 5 of its slowest cases hadn't ended. No rate was checked for a precursor of Mo, Ru or Hf, on a native oxide, or for any precursor on a layer.", "Outside the rates, energies are electronic ones, extrapolated to no smearing, with no zero-point, thermal or entropy terms and no spin–orbit coupling. They hold for this slab and coverage, and the slab's size wasn't varied for this case.", "The layer is one small, perfect patch, and its neighbours' rearranging adds noise to every energy. A molecule beside a gap, a step or an earlier loss may go much sooner. One that has made further bonds to the face or to its neighbours, which this layer leaves out, may go much later.", "These are calculated steps on ideal slabs, and no forecast of whether or where a film grows, even where the methods agree. A rule that we built on such steps called 22 of 50 published cases of selective deposition rightly (44%), where always saying “no selectivity” gets 25.", "The Al₂O₃ slab isn't in its lowest form. The values here count from the slab as it was prepared, unless they say otherwise."], "doubts": ["This is one patch of 1.1 nm² of one glass, whose sites differ from each other and from other patches'.", "Some of these results are doubtful; see the notes after them."], "reactions": [{"sort": "loss of its tail with a proton of the face's", "equation": "C₆H₆O₃P* + H* → C₆H₆ + HO₃P*", "reacting_bonds": {"where_the_path's_search_began": "with the proton of an OH bonded to one Al, for the first molecule that was tried", "bonds_to_form": ["H99–C124"], "bonds_to_break": ["P121–C124", "O98–H99"], "pairs_that_the_search_drew_together": ["P121–O98"]}, "outcome": "One saddle was found on the path.", "doubts": ["Some of these results are doubtful; see the notes after them."], "values": [{"quantity": "energy of the highest saddle, from the surface before it", "eV": {"r²SCAN+rVV10": 2.77, "HSE06-D3(BJ)": 2.83, "optB88-vdW": 2.78, "rev-vdW-DF2": 2.61, "ωB97M-V": 2.96}, "agreement": "The slab's 5 methods with dispersion agree on the sign, and span 0.35 eV, or 13% of r²SCAN+rVV10's value."}, {"quantity": "reaction energy with all the products on the surface, from the surface before it", "eV": {"r²SCAN+rVV10": -0.32, "HSE06-D3(BJ)": -0.38, "optB88-vdW": -0.23, "rev-vdW-DF2": -0.28, "ωB97M-V": -0.35}, "agreement": "The slab's 5 methods with dispersion agree on the sign, and span 0.15 eV, or 47% of r²SCAN+rVV10's value."}, {"quantity": "reaction energy with the by-product in the gas, from the surface before it", "eV": {"r²SCAN+rVV10": 0.21, "HSE06-D3(BJ)": 0.23, "optB88-vdW": 0.44, "rev-vdW-DF2": 0.19, "ωB97M-V": 0.25}, "agreement": "The slab's 5 methods with dispersion agree on the sign, and span 0.25 eV, or 119% of r²SCAN+rVV10's value."}, {"quantity": "desorption energy of the by-product, which includes the surface's relaxation afterwards, with no barrier searched for", "eV": {"r²SCAN+rVV10": 0.54, "HSE06-D3(BJ)": 0.6, "optB88-vdW": 0.67, "rev-vdW-DF2": 0.48, "ωB97M-V": 0.6}, "agreement": "The slab's 5 methods with dispersion agree on the sign, and span 0.19 eV, or 35% of r²SCAN+rVV10's value."}], "states": [{"state": "the path's start", "is": "a minimum", "energy_eV": 1.59, "lengths_Å": {"H99–C124": 2.42, "P121–C124": 1.86, "O98–H99": 0.97, "P121–O98": 1.74}, "other_bonds_since_the_reactants": "Al83–O123 formed, and O73–Al82 parted"}, {"state": "the saddle", "is": "a saddle", "energy_eV": 2.77, "lengths_Å": {"H99–C124": 1.39, "P121–C124": 2.08, "O98–H99": 1.23, "P121–O98": 1.64}, "angles_deg": {"P121–C124–H99": 61, "O98–H99–C124": 138}, "imaginary_wavenumber_per_cm": 1402, "bonded_neighbours_Å": {"O98": "H99 1.23, P121 1.64, Al83 1.89", "H99": "O98 1.23, C124 1.39", "P121": "O120 1.52, O122 1.58, O98 1.64, O123 1.70, C124 2.08", "C124": "H99 1.39, C125 1.40, C129 1.41, P121 2.08"}, "bader_charges_e": {"O98": -1.5, "H99": 0.49, "P121": 3.64, "C124": -0.45}, "gap_eV": {"r²SCAN+rVV10": 3.35, "HSE06-D3(BJ)": 4.49}, "dipole_e_Å": 0.47, "other_bonds_since_the_reactants": "Al83–O123 formed, and O73–Al82 parted"}, {"state": "the path's end", "is": "a minimum", "energy_eV": -0.32, "lengths_Å": {"H99–C124": 1.08, "P121–C124": 4.04, "O98–H99": 4.69, "P121–O98": 1.54}, "bonded_neighbours_Å": {"O98": "P121 1.54, Al83 1.79", "H99": "C124 1.08", "P121": "O120 1.51, O98 1.54, O123 1.55, O122 1.56", "C124": "H99 1.08, C125 1.39, C129 1.39"}, "bader_charges_e": {"O98": -1.63, "H99": 0.05, "P121": 3.91, "C124": -0.01}, "gap_eV": {"r²SCAN+rVV10": 4.11, "HSE06-D3(BJ)": 5.0}, "dipole_e_Å": 0.04}, {"state": "the surface after the step", "is": "a minimum", "lengths_Å": {"P121–O98": 1.54}, "bonded_neighbours_Å": {"O98": "P121 1.54, Al83 1.79", "P121": "O120 1.51, O98 1.54, O123 1.55, O122 1.56"}, "bader_charges_e": {"O98": -1.63, "P121": 3.91}, "gap_eV": {"r²SCAN+rVV10": 4.09, "HSE06-D3(BJ)": 5.13}, "band_edges_from_the_vacuum_eV": {"r²SCAN+rVV10": {"highest_filled": -5.65, "lowest_empty": -1.56}, "HSE06-D3(BJ)": {"highest_filled": -6.45, "lowest_empty": -1.32}}, "dipole_e_Å": 0.1}, {"state": "the leaving gas", "is": "a molecule of C₆H₆", "lengths_Å": {"H99–C124": 1.08}, "bonded_neighbours_Å": {"H99": "C124 1.08", "C124": "H99 1.08, C129 1.39, C125 1.39"}, "bader_charges_e": {"H99": 0.01, "C124": -0.01}, "homo_lumo_gap_eV": {"r²SCAN+rVV10": 5.53, "HSE06-D3(BJ)": 6.27}}], "vibrations_at_its_top": {"method": "r²SCAN+rVV10, harmonic, with imaginary wavenumbers written as negative", "moving_atoms": "C6H6OP", "zero_point_energy_less_the_reactants_eV": -0.16, "wavenumbers_per_cm": [3205, 3172, 3163, 3154, 3140, 1665, 1600, 1581, 1494, 1460, 1365, 1343, 1206, 1178, 1114, 1066, 1038, 1020, 1015, 1013, 995, 959, 873, 865, 788, 776, 718, 694, 645, 625, 520, 445, 433, 396, 289, 233, 225, 154, 102, 87, 44, -1399]}, "positions_Å": {"the saddle": "Al83 8.11 10.61 15.11; O98 7.98 10.51 17.00; H99 8.24 10.51 18.20; O120 8.85 13.03 17.34; P121 7.67 12.07 17.38; O122 6.32 12.56 18.04; O123 7.16 12.26 15.76; C124 8.25 11.42 19.26; C125 7.29 11.28 20.28; C126 7.65 11.40 21.62; C127 8.98 11.62 21.96; C128 9.95 11.70 20.97; C129 9.59 11.61 19.64; H131 6.25 11.13 20.02; H132 6.89 11.32 22.39; H133 9.26 11.72 23.00; H134 11.00 11.85 21.23; H135 10.35 11.72 18.87", "the surface after the step": "Al83 8.29 10.42 15.21; O98 8.03 10.60 16.97; O120 8.95 12.92 17.42; P121 7.71 12.08 17.26; O122 6.90 12.22 18.58; O123 6.89 12.57 16.04"}, "notes_on_the_results": {"doubts": ["The path's start lies 1.59 eV above the surface before the step. No path up to it was converged, so a higher saddle may lie there."]}}, {"sort": "leaving with a proton of the face's", "equation": "C₆H₆O₃P* + H* → PhPO₃H₂", "reacting_bonds": {"where_the_path's_search_began": "with the proton of an OH₂ bonded to one Al, for the first molecule that was tried", "bonds_to_form": ["H114–O120"], "bonds_to_break": ["O101–H114"], "bonds_free_to_break_or_stay": ["O120–Al74", "O123–Al62"]}, "outcome": "One saddle was found on the path.", "doubts": ["Some of these results are doubtful; see the notes after them."], "values": [{"quantity": "energy of the highest saddle, from the surface before it", "eV": {"r²SCAN+rVV10": 1.7, "HSE06-D3(BJ)": 1.74, "optB88-vdW": 1.63, "rev-vdW-DF2": 1.64, "ωB97M-V": 1.67}, "agreement": "The slab's 5 methods with dispersion agree on the sign, and span 0.11 eV, or 6% of r²SCAN+rVV10's value."}, {"quantity": "reaction energy with all the products on the surface, from the surface before it", "eV": {"r²SCAN+rVV10": 1.57, "HSE06-D3(BJ)": 1.59, "optB88-vdW": 1.5, "rev-vdW-DF2": 1.51, "ωB97M-V": 1.56}, "agreement": "The slab's 5 methods with dispersion agree on the sign, and span 0.09 eV, or 6% of r²SCAN+rVV10's value."}, {"quantity": "reaction energy with the by-product in the gas, from the surface before it", "eV": {"r²SCAN+rVV10": 4.34, "HSE06-D3(BJ)": 4.4, "optB88-vdW": 4.19, "rev-vdW-DF2": 3.84, "ωB97M-V": 4.36}, "agreement": "The slab's 5 methods with dispersion agree on the sign, and span 0.56 eV, or 13% of r²SCAN+rVV10's value."}, {"quantity": "desorption energy of the by-product, which includes the surface's relaxation afterwards, with no barrier searched for", "eV": {"r²SCAN+rVV10": 2.77, "HSE06-D3(BJ)": 2.81, "optB88-vdW": 2.69, "rev-vdW-DF2": 2.33, "ωB97M-V": 2.79}, "agreement": "The slab's 5 methods with dispersion agree on the sign, and span 0.48 eV, or 17% of r²SCAN+rVV10's value."}], "states": [{"state": "the saddle", "is": "a saddle", "energy_eV": 1.7, "lengths_Å": {"H114–O120": 0.99, "O101–H114": 1.81, "O120–Al74": 1.99, "O123–Al62": 1.87}, "angles_deg": {"O101–H114–O120": 109, "Al74–O120–H114": 93}, "imaginary_wavenumber_per_cm": 227, "bonded_neighbours_Å": {"Al62": "O80 1.74, O84 1.79, O67 1.82, O123 1.87, O88 2.06", "Al74": "O101 1.76, O88 1.84, O76 1.85, O78 1.86, O120 1.99", "O101": "H102 0.96, Al74 1.76", "H114": "O120 0.99", "O120": "H114 0.99, P121 1.60, Al74 1.99", "O123": "P121 1.51, Al62 1.87"}, "bader_charges_e": {"Al62": 2.6, "Al74": 2.59, "O101": -1.42, "H114": 0.68, "O120": -1.51, "O123": -1.62}, "gap_eV": {"r²SCAN+rVV10": 3.76, "HSE06-D3(BJ)": 4.91}, "dipole_e_Å": 0.33}, {"state": "the path's end", "is": "a minimum", "energy_eV": 1.57, "lengths_Å": {"H114–O120": 0.97, "O101–H114": 2.06, "O120–Al74": 1.97, "O123–Al62": 1.85}, "bonded_neighbours_Å": {"Al62": "O80 1.74, O84 1.80, O67 1.82, O123 1.85, O88 2.07", "Al74": "O101 1.73, O88 1.84, O76 1.85, O78 1.88, O120 1.97", "O101": "H102 0.97, Al74 1.73", "H114": "O120 0.97", "O120": "H114 0.97, P121 1.62, Al74 1.97", "O123": "P121 1.52, Al62 1.85"}, "bader_charges_e": {"Al62": 2.6, "Al74": 2.59, "O101": -1.46, "H114": 0.66, "O120": -1.49, "O123": -1.62}, "gap_eV": {"r²SCAN+rVV10": 3.79, "HSE06-D3(BJ)": 4.94}, "dipole_e_Å": 0.32, "other_bonds_since_the_reactants": "O98–H130 formed, and O122–H130 parted"}, {"state": "the surface after the step", "is": "a minimum", "bonded_neighbours_Å": {"Al62": "O80 1.72, O84 1.72, O67 1.75, O88 1.87", "Al74": "O101 1.69, O76 1.78, O88 1.82, O78 1.83", "O101": "H102 0.97, Al74 1.69"}, "bader_charges_e": {"Al62": 2.58, "Al74": 2.57, "O101": -1.47}, "gap_eV": {"r²SCAN+rVV10": 4.04, "HSE06-D3(BJ)": 4.69}, "band_edges_from_the_vacuum_eV": {"r²SCAN+rVV10": {"highest_filled": -6.09, "lowest_empty": -2.05}, "HSE06-D3(BJ)": {"highest_filled": -6.5, "lowest_empty": -1.81}}, "dipole_e_Å": -0.16}], "notes_on_the_results": {"doubts": ["By the path's end, O98–H130 formed, and O122–H130 parted too. The energies include that.", "At the saddle none of the step's own bonds is clearly forming or breaking: each is either well beyond a bond's length or little changed by the unstable mode, in which H102 moves most. So it's either a very loose saddle or that of another motion on the way, such as a group's turning. Values that rest on it are this path's, and a better path may lie lower."]}}], "rates": {"about": "Rates are by transition-state theory, from each named method's energies on r²SCAN+rVV10's structures, with a value for each temperature. The spread is the range of the methods' logarithms. rev-vdW-DF2 and optB88-vdW are close kin, so their agreement shows little. Gases are ideal, with their translation, rigid rotation, symmetry number and spin. Calculated vibrations are r²SCAN+rVV10's harmonic ones, of the whole molecule and of the surface's light atoms that it engages. A small imaginary one counts as real, and any under 50 cm⁻¹ is raised to that. Estimated vibrations come from a rule of ours, which turns a gas's rigid motions into soft vibrations and is fitted to calculated ones, so their prefactors are only typical ones. On 919 calculated states, most of them outside that fit, it misses the free energy's thermal part by 12% on average (about 13-fold in a rate at 280 °C), and by far more with bulky ligands, so it's shifted to match a like calculated state where there is one. Every site is taken to cover 0.2 nm², to match the calculated one, to ignore its neighbours and to trap each molecule that strikes it while it's empty. Desorption follows from that by detailed balance. “At once” marks a constant over kT/h, about 10¹³ s⁻¹, where this theory fails and no spread is given. A reaction's rate is how fast an unreacted site is converted for good, if that were its only reaction. A layer's group that leaves as a molecule counts as lost only once it's in the gas. Tunnelling, other conformers and a weakly bound molecule's free gliding are left out, so the spread isn't the whole error. These are single steps on an ideal face, and not rates of growth.", "celsius": [150, 250, 350, 450], "reactions": [{"equation": "C₆H₆O₃P* + H* → C₆H₆ + HO₃P*", "vibrations": "calculated", "over_its_transition_state": {"log10_prefactor_per_second_at_250_C": 13.2, "arrhenius_activation_energy_eV_at_250_C": {"r²SCAN+rVV10": 2.63, "rev-vdW-DF2": 2.48, "optB88-vdW": 2.64, "HSE06-D3(BJ)": 2.69, "ωB97M-V": 2.82}, "log10_rate_constant_per_second": {"r²SCAN+rVV10": [-18.1, -12.2, -8.1, -5.2], "rev-vdW-DF2": [-16.3, -10.7, -6.9, -4.1], "optB88-vdW": [-18.3, -12.3, -8.2, -5.3], "HSE06-D3(BJ)": [-18.9, -12.7, -8.6, -5.6], "ωB97M-V": [-20.4, -14.0, -9.7, -6.5], "spread": [4.1, 3.3, 2.8, 2.4]}}, "log10_reverse_rate_constant_per_second": {"r²SCAN+rVV10": [-23.5, -16.8, -12.2, -8.9], "rev-vdW-DF2": [-21.2, -14.9, -10.7, -7.6], "optB88-vdW": [-22.6, -16.0, -11.6, -8.3], "HSE06-D3(BJ)": [-24.8, -17.9, -13.1, -9.7], "ωB97M-V": [-26.2, -18.9, -14.0, -10.4], "spread": [5.0, 4.0, 3.3, 2.8]}, "desorption_of_its_by_product": {"log10_prefactor_per_second_at_250_C": 15.0, "arrhenius_activation_energy_eV_at_250_C": {"r²SCAN+rVV10": 0.43, "rev-vdW-DF2": 0.37, "optB88-vdW": 0.56, "HSE06-D3(BJ)": 0.49, "ωB97M-V": 0.49}, "log10_rate_constant_per_second": {"r²SCAN+rVV10": [9.9, 10.9, 11.5, 11.9], "rev-vdW-DF2": [10.6, 11.4, 12.0, 12.4], "optB88-vdW": [8.3, 9.6, 10.4, 11.0], "HSE06-D3(BJ)": [9.1, 10.2, 11.0, 11.5], "ωB97M-V": [9.1, 10.2, 11.0, 11.5], "spread": [2.3, 1.8, 1.6, 1.4]}}, "log10_rate_per_site_per_second_if_it_were_the_only_reaction": {"r²SCAN+rVV10": [-18.1, -12.2, -8.1, -5.2], "rev-vdW-DF2": [-16.3, -10.7, -6.9, -4.1], "optB88-vdW": [-18.3, -12.3, -8.2, -5.3], "HSE06-D3(BJ)": [-18.9, -12.7, -8.6, -5.6], "ωB97M-V": [-20.4, -14.0, -9.7, -6.5], "spread": [4.1, 3.3, 2.8, 2.4]}}, {"equation": "C₆H₆O₃P* + H* → PhPO₃H₂", "vibrations": "estimated", "over_its_transition_state": {"log10_prefactor_per_second_at_250_C": 13.2, "log10_rate_constant_per_second": {"r²SCAN+rVV10": [-5.4, -1.9, 0.5, 2.3], "rev-vdW-DF2": [-4.8, -1.4, 1.0, 2.7], "optB88-vdW": [-4.6, -1.2, 1.1, 2.7], "HSE06-D3(BJ)": [-5.9, -2.3, 0.2, 2.0], "ωB97M-V": [-5.1, -1.6, 0.7, 2.5], "spread": [1.3, 1.1, 0.9, 0.7]}}, "log10_rate_per_site_per_second_if_it_were_the_only_reaction": {"r²SCAN+rVV10": [-32.1, -22.5, -16.0, -11.3], "rev-vdW-DF2": [-26.1, -17.6, -11.9, -7.8], "optB88-vdW": [-30.4, -21.1, -14.8, -10.3], "HSE06-D3(BJ)": [-32.9, -23.1, -16.5, -11.7], "ωB97M-V": [-32.3, -22.6, -16.1, -11.4], "spread": [6.8, 5.5, 4.6, 3.9]}}]}, "notes_on_the_results": {"doubts": ["The layer is crowded, in that its weakest molecule gains 0.7 eV less than a lone one in r²SCAN+rVV10. Any one molecule's loss can relieve that, so a fast loss may only thin the layer."]}, "run_times": ["r²SCAN+rVV10 relaxation, with the learned potential PET-MAD choosing the steps, 3 runs (150 to 167 atoms): 73 to 327 s each on 16 vCPUs (AMD EPYC, Intel Xeon).", "r²SCAN+rVV10 single point, with a search for lower electronic states, 11 runs (150 to 167 atoms): 90 to 755 s each on 16 vCPUs (AMD EPYC, Intel Xeon).", "search for the step's paths with the learned potential PET-MAD and D3(BJ), 2 runs (167 atoms): 2,477 to 3,867 s each on 32 vCPUs (Intel Xeon).", "r²SCAN+rVV10 search for saddles and their ends in the DFT code, with the learned potential PET-MAD choosing the steps, 2 runs (167 atoms): 379 to 1,129 s each on 16 vCPUs (AMD EPYC).", "r²SCAN+rVV10 relaxation of a molecule in the DFT code, with the learned potential PET-MAD choosing the steps, 2 runs (12 to 17 atoms): 35 to 66 s each on 8 vCPUs (AMD EPYC, Intel Xeon).", "r²SCAN+rVV10 single point of a molecule in the DFT code, with a search for lower electronic states, 2 runs (12 to 17 atoms): 63 to 115 s each on 8 vCPUs (AMD EPYC, Intel Xeon).", "rev-vdW-DF2 single point of a molecule in the DFT code, with a search for lower electronic states, 2 runs (12 to 17 atoms): 19 to 75 s each on 8 vCPUs (AMD EPYC, Intel Xeon).", "optB88-vdW single point of a molecule in the DFT code, with a search for lower electronic states, 2 runs (12 to 17 atoms): 20 to 73 s each on 8 vCPUs (AMD EPYC, Intel Xeon).", "HSE06-D3(BJ) single point of a molecule in the DFT code, with a search for lower electronic states (12 atoms): 121 s on 8 vCPUs (Intel Xeon).", "ωB97M-V single point of a molecule in the DFT code, with a search for lower electronic states (12 atoms): 233 s on 8 vCPUs (Intel Xeon).", "rev-vdW-DF2 single point, with a search for lower electronic states (167 atoms): 161 s on 16 vCPUs (Intel Xeon).", "optB88-vdW single point, with a search for lower electronic states (167 atoms): 49 s on 16 vCPUs (AMD EPYC).", "HSE06-D3(BJ) single point, with a search for lower electronic states (167 atoms): 192 s on 16 vCPUs (AMD EPYC).", "ωB97M-V single point, with a search for lower electronic states (167 atoms): 660 s on 16 vCPUs (AMD EPYC).", "rev-vdW-DF2 single points on 3 structures in the DFT code, with a search for lower electronic states, 2 runs (167 atoms): 143 to 537 s each on 16 vCPUs (Intel Xeon).", "optB88-vdW single points on 3 structures in the DFT code, with a search for lower electronic states, 2 runs (167 atoms): 149 to 214 s each on 16 vCPUs (AMD EPYC).", "HSE06-D3(BJ) single points on 3 structures in the DFT code, with a search for lower electronic states, 2 runs (167 atoms): 627 to 663 s each on 16 vCPUs (AMD EPYC).", "ωB97M-V single points on 3 structures in the DFT code, with a search for lower electronic states, 2 runs (167 atoms): 3,926 to 5,493 s each on 16 vCPUs (Intel Xeon).", "HSE06-D3(BJ) single point of a molecule in the DFT code, with a search for lower electronic states (17 atoms): 78 s on 16 vCPUs (Intel Xeon).", "ωB97M-V single point of a molecule in the DFT code, with a search for lower electronic states (17 atoms): 268 s on 16 vCPUs (Intel Xeon).", "r²SCAN+rVV10 force constants by finite differences in the DFT code, 4 runs (155 to 167 atoms): 124 to 1,288 s each on 16 vCPUs (AMD EPYC, Intel Xeon).", "r²SCAN+rVV10 force constants by finite differences in the DFT code (12 atoms): 1,190 s on 8 vCPUs (Intel Xeon)."]}